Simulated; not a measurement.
{"formula": "Mo2N", "space_group": "I4_1/amd", "property": "relaxed structure and ground state", "method": {"name": "optB88-vdW", "program": "VASP 6.6.1", "in_general": "The crystal is relaxed with density functional theory in VASP, a plane-wave PAW code, using optB88-vdW, a nonlocal van der Waals functional, with spin. DFT starts from a learned potential's guess (PET-MAD or PET-OMat) where that lies near the starting structure, and from the starting structure too where the guess goes far. A few collinear magnetic orders are tried wherever a moment survives, and the relaxation keeps the starting symmetry unless such an order lowers it. All this is at 0 K, for perfectly ordered crystals, without zero-point energy, spin–orbit coupling or a Hubbard U. VASP gives the energies, forces and stresses, and our own optimiser moves the atoms and the cell, with the stress corrected for the finite cutoff."}, "structure": {"origin_choice": 2, "cell": {"a": 4.262, "c": 8.018}, "sites": [["Mo", "8e", 0, 0.25, 0.1376], ["N", "4a", 0, 0.75, 0.125]], "relaxed_in": "optB88-vdW", "starting_structure": "a measured one from the Crystallography Open Database", "before_relaxation": {"space_group": "I4_1/amd", "origin_choice": 2, "cell": {"a": 4.2, "c": 8}, "sites": [["Mo", "8e", 0, 0.25, 0.133], ["N", "4a", 0, 0.75, 0.125]]}}, "values": {"volume_Å3_per_atom": 12.14, "density_g_per_cm3": 9.39, "formation_energy_eV_per_atom": -0.386, "band_gap_eV": 0.0, "magnetic_order": "none"}, "measured": ["Measured at an unlisted temperature: a = 4.200 Å and c = 8.000 Å (Monatshefte für Chemie 101, 127, 1970; COD 1541975). The relaxed volume is 3.2% larger. In the measured cell, the relaxed fractional coordinates put every atom within 0.04 Å of its measured place."], "notes_on_the_results": {"notes": ["Relaxed Mo₂N: space group I4_1/amd, 6 atoms in the primitive cell, 12.14 Å³ per atom, 9.39 g/cm³", "Neighbours: Mo has 3 N (1 at 2.11 and 2 at 2.13 Å) and 12 Mo at 2.79 to 3.07 Å. N has 6 Mo (2 at 2.11 and 4 at 2.13 Å) [NMo₆ octahedron].", "Formation energy: −0.386 eV per atom, from bcc Mo (space group Im-3m) and N₂ molecules.", "Magnetism: no moments. No lower state came from starting with parallel or opposed spins.", "Band gap (optB88-vdW): none, so it is a metal. The density of states at the Fermi level, averaged over about 0.1 eV, is 0.77 per eV per atom."]}, "run_times": {"this_calculation": ["VASP, optB88-vdW single point, 12 runs: from 30 s (6 atoms, 75 k-points, spin-polarised, light settings) to 2.6 min (12 atoms, 196 k-points, spin-polarised, light settings) on 16 vCPUs, summing to 14 min.", "The learned potential PET-OMat, finite-difference Hessian to precondition DFT's relaxation, 2 runs (6 atoms): 7 to 8 s each on 4 vCPUs (AMD EPYC).", "VASP, optB88-vdW relaxation, 2 runs (6 atoms, 4 steps): 84 s (245 k-points) and 2.8 min (600 k-points) on 16 vCPUs (AMD EPYC).", "VASP, optB88-vdW single point with band energies (6 atoms, 600 k-points, bands at 153 k-points): 62 s on 16 vCPUs (AMD EPYC).", "Together these used 5.3 vCPU-hours."]}}